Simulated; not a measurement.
{"formula": "Sc2TiNiIr2Al3", "space_group": "Amm2", "property": "optical response and colour of a metal", "method": {"name": "r²SCAN", "program": "dft", "known_error": "In our tests on 21 metals, its reflectance near 633 nm missed the measured one by 4 percentage points in the median, but by 19 to 28 in copper, TiN and AuAl₂, and in an earlier test by 38 in VN."}, "notes": ["The spectrum is that of independent particles, without local fields or spin–orbit coupling. The free electrons' damping isn't calculated, but taken as 0.1 eV. The transitions between bands are smeared by 0.1 eV, and their lifetimes, which would smooth peaks and dips, are left out.", "A reflectance is a flat surface's at normal incidence, and the colour is that of its mirror reflection in daylight. They and ε are means over polarisations. The film is free-standing and has that mean ε, and the sunlight is AM1.5G. The sphere is far smaller than the wavelength, and a value for a range is a mean over photon energy.", "The lowest plasmon is taken as the first energy at which ε₁ rises through zero with an ε₂ under 2, or under 5 if that zero is sharp. The strongest peak of energy loss can lie far higher. Over 8 eV ε₁ often grazes zero, so the plasmon can be many eV wide, and another zero could have counted. Its energy hasn't been tested against measurement."], "structure": {"cell": {"a": 3.185, "b": 12.319, "c": 7.255}, "sites": [["Sc", "4d", 0, 0.2009, 0], ["Ti", "2a", 0, 0, 0.4089], ["Ni", "2a", 0, 0, 0.8008], ["Ir", "4e", 0.5, 0.1569, 0.3065], ["Al", "2b", 0.5, 0, 0.0584], ["Al", "4e", 0.5, 0.1261, 0.6715]], "relaxed_in": "r²SCAN", "starting_structure": "a calculated one from the Open Quantum Materials Database"}, "values": {"unscreened_plasma_energy_of_free_electrons_eV": 2.87, "least_unscreened_plasma_energy_over_polarisations_eV": 2.52, "polarisation_of_plasmon_and_onset": "along a", "lowest_plasmon_eV": 15.2, "interband_onset_eV": null, "reflectance_percent": {"450 nm": 53, "550 nm": 51, "633 nm": 54, "650 nm": 55}, "permittivity_at_633_nm": {"ε1": 0.18, "ε2": 21}, "interband_ε2": {"0.5 eV": 66, "0.75 eV": 51, "1 eV": 33, "1.25 eV": 29, "1.5 eV": 30, "2 eV": 20, "3 eV": 15, "5 eV": 10}, "colour_CIELAB": {"L*": 77, "a*": 1, "b*": 0, "C*": 1}, "sunlight_absorbed_by_an_opaque_piece_percent": 43, "daylight_through_a_10_nm_film_percent": 23, "width_of_hyperbolic_range_eV": 0.0, "absorption_of_a_small_sphere_in_water_um2_per_um3": {"400 to 700 nm": 14, "700 to 1350 nm": 4.5}, "mean_interband_ε2_from_800_to_2500_nm": 40}, "ground_state": {"method": "r²SCAN", "program": "dft", "energy_above_hull_meV_per_atom": 89, "magnetic_order": "none"}, "notes_on_the_results": {"notes": ["The free electrons' plasma energy is 2.87 eV (3.4 along a, 2.5 along b and 2.6 along c). The plasmon is given for light polarised along a, where the crystal conducts best. That polarisation's ε₁ first rises through zero at 1.99 eV, but with an ε₂ of 16 that is too damped to count as a plasmon. The lowest zero that is sharp, or has little loss, is the plasmon at 15.20 eV.", "For light polarised along a, the ε₂ of the transitions between bands is already over 1 at 0.3 eV, the lowest energy that is looked at, so no onset is given. A clear window, in which it stays under 1 just above the plasmon, is looked for only where the plasmon lies under 5 eV.", "At 633 nm, by axis, ε is −0.40 + 16i along a, −0.15 + 22i along b and 1.1 + 25i along c. Depending on the polarisation, it reflects 51% along a, 55% along b and 56% along c, a contrast of 5 points.", "The absorption of a small sphere of it in water has no strong, clear peak between 0.5 and 5 eV, but rises to 53 μm² per μm³ by 5 eV. The sphere's plasmon needs ε₁ near −3.5 and a small ε₂.", "From 0.78 eV to 1.99 eV, ε₁ is negative for one polarisation and positive for another, and that is the widest of several such stretches. But to count as hyperbolic it has to be larger in size than ε₂ in both, and no such range is 0.05 eV wide. Within that stretch it comes nearest at 1.20 eV, where ε is −19 + 32i along a, 12 + 31i along b and 24 + 23i along c."]}, "run_times": {"this_property": ["r²SCAN single point with independent-particle optics (9 atoms, 420 k-points, 210-point k-mesh for the optics, 123 bands, k·p interpolation between the k-points): 1.9 min on 4 vCPUs (AMD EPYC)."]}}